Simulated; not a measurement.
{"formula": "CoAlAm3S7", "space_group": "P6_3", "property": "relaxed structure and formation energy", "method": {"name": "r²SCAN", "program": "dft", "known_error": "On compounds of Pa to Cm in our tests, with or without rVV10, it missed over 50 measured formation enthalpies by 0.07 to 0.08 eV per atom and 147 volumes by 2.2% on average."}, "notes": ["DFT took every step of the relaxation. No distortion of lower symmetry was looked for, except any that an order of spins or orbitals brings, so the crystal may be unstable against one.", "The values with spin–orbit coupling rest on a further run, with no atom moved and the spins started along c. All the others leave it out. With Pa to Cm we haven't tested the coupling's effect on the formation energy against measurement, and it can differ much between functionals and between programs.", "The hull is built from a list of measured and predicted phases of these elements, in the same method. Most of those were relaxed by a learned potential and then loosely by DFT, which in a few left the potential's cell as it was.", "In our tests the cohesive energies of 22 transition metals missed by 0.4 eV per atom on average, and a compound carries its elements' errors in proportion.", "In our tests the cohesive energies of Th to Cm missed by up to 1 eV per atom.", "The density takes Am's mass number as 243.", "The states at the Fermi level are averaged over about 0.1 eV.", "A label such as S1 counts that element's sites, in the structure's order.", "Our list of phases has no other structure of this formula, so none was compared.", "Nearly all the compounds of Am from which the hull is built are copies of like elements' compounds, so a missing competing phase is likelier than usual.", "A partly filled 5f shell has several states in r²SCAN, and a calculation can end in one that is up to 0.1 eV per atom above the lowest, with another gap and another ranking of the magnetic orders. In our tests against measurement, r²SCAN bound trivalent americium too weakly, by about 0.8 eV for each Am atom, and tetravalent by 0.4. So it can make americium divalent where it really isn't.", "The moments on americium are the spins alone, without the orbital moment. In trivalent americium, the usual kind, the orbital moment cancels the spin, so americium may really have no moment.", "Americium has no stable isotope, so this crystal is radioactive.", "r²SCAN puts the filled 5f levels of americium too high and the empty ones too low, which can close a gap, and then makes its magnetic order unreliable.", "Without a U, r²SCAN can turn an insulating sulfide or selenide with moments into a metal, as r²SCAN did GaV₄S₈ in our tests, though most such metals had no gap in HSE06 either.", "r²SCAN can give a metal moments that are too large, or that the real one lacks, and can choose the wrong order."], "caution": "Some of these results are doubtful; see the notes after them.", "structure": {"cell": {"a": 9.771, "c": 6.213}, "sites": [["Co", "2a", 0, 0, 0], ["Al", "2b", "1/3", "2/3", 0.0806], ["Am", "6c", 0.1498, 0.379, 0.6534], ["S", "2b", "1/3", "2/3", 0.4386], ["S", "6c", 0.0878, 0.2081, 0.2581], ["S", "6c", 0.0928, 0.5725, 0.9375]], "relaxed_in": "r²SCAN", "before_relaxation": {"source": "a guess, made by putting other elements into another crystal's structure, with its cell estimated from like compounds, by learned potentials and a fit to DFT's volumes", "space_group": "P6_3", "cell": {"a": 9.705, "c": 6.194}, "sites": [["Co", "2a", 0, 0, 0], ["Al", "2b", "1/3", "2/3", 0.0882], ["Am", "6c", 0.1503, 0.3743, 0.6635], ["S", "2b", "1/3", "2/3", 0.4498], ["S", "6c", 0.0894, 0.2164, 0.2559], ["S", "6c", 0.0935, 0.5739, 0.9397]]}}, "values": {"formation_energy_eV_per_atom": -1.592, "energy_above_hull_meV_per_atom": 28, "cohesive_energy_eV_per_atom": 4.58, "band_gap_eV": 0.0, "states_at_fermi_level_per_eV_per_atom": 0.62, "unenhanced_sommerfeld_coefficient_mJ_per_K2_per_mol_of_atoms": 1.46, "density_g_per_cm3": 6.72, "volume_Å3_per_atom": 21.4, "magnetic_order": "ferromagnetic", "kind_of_order_is_decided_in_this_method": true, "net_moment_μB_per_formula_unit": 19.0, "formation_energy_with_spin_orbit_eV_per_atom": -1.618, "band_gap_with_spin_orbit_eV": 0.0, "states_at_fermi_level_with_spin_orbit_per_eV_per_atom": 0.87, "dimensions_of_bonding": 3, "is_polar": true, "nearest_neighbours_Å": {"Al–S": 2.22, "Co–S": 2.32, "Am–S": 2.8}, "neighbours": {"Co": "6 S (3 at 2.32 and 3 at 2.39 Å) [CoS₆ octahedron, angles 80 to 99°]", "Al": "4 S (1 at 2.22 and 3 at 2.24 Å) [AlS₄ tetrahedron, angles 105 to 113°]", "Am": "7 S at 2.80 to 2.96 Å", "S1": "1 Al at 2.22 Å and 3 Am at 2.80 Å", "S2": "2 Co at 2.32 and 2.39 Å (83° apart) and 3 Am (1 at 2.82, 1 at 2.86 and 1 at 2.93 Å)", "S3": "1 Al at 2.24 Å and 3 Am (1 at 2.84, 1 at 2.94 and 1 at 2.96 Å)"}, "shortest_distances_of_other_pairs_Å": {"Co–Co": 3.11, "Co–Am": 3.37, "Al–Am": 3.62}, "lowest_mixture_of_other_formulas": [{"formula": "Am3S4", "space_group": "I-43d", "share_of_atoms": 0.389, "formation_energy_eV_per_atom": -2.149, "structure_is_by_analogy": true}, {"formula": "AlAm3S6", "space_group": "Cmc2_1", "share_of_atoms": 0.278, "formation_energy_eV_per_atom": -1.825, "structure_is_by_analogy": true}, {"formula": "Co3S4", "space_group": "Fd-3m", "share_of_atoms": 0.194, "formation_energy_eV_per_atom": -0.541, "structure_is_from": "the Materials Project"}, {"formula": "Al2S3", "space_group": "I4_1/amd", "share_of_atoms": 0.139, "formation_energy_eV_per_atom": -1.244, "structure_is_from": "the Materials Project"}], "energy_above_that_mixture_meV_per_atom": 28}, "notes_on_the_results": {"notes": ["Through its 6 S, Co shares faces with 2 Co and 3 Am, edges with 3 Am, and corners with 3 Am. Through its 4 S, Al shares edges with 3 Am, and corners with 6 Am. Through its 7 S, Am shares a face with 1 Co, edges with 1 Co, 1 Al and 4 Am, and corners with 1 Co, 2 Al and 6 Am.", "The formation energy is relative to ferromagnetic fcc Co (lower in r²SCAN than its usual form), fcc Al, distorted double hcp Am (antiferromagnetic in r²SCAN, unlike the real metal) and orthorhombic S₈.", "The relaxed crystal is itself among the listed phases, one built by analogy with a form of Sm₃CoAlS₇.", "The Co ions lie on a symmetry axis and, by a rough count from the net moment, may have their d level partly filled, and no run started from a Jahn–Teller distortion that alternates from ion to ion. So r²SCAN could have missed a gap that needs such a distortion, or an order of the orbitals or charges.", "Spin–orbit coupling's change in the states at the Fermi level is so large that it may come from a sharp peak in the density of states, and is then unreliable."]}, "run_times": {"relaxation_and_ground_state": ["r²SCAN single point (24 atoms, 36 k-points, spin-polarised): 4.4 min on 4 vCPUs (Intel Xeon).", "r²SCAN single point, 20 runs (spin-polarised): from 79 s (24 atoms, 96 k-points, light settings) to 58 min (96 atoms, 24 k-points, light settings) on 16 vCPUs (Intel Xeon), summing to 3.1 h.", "r²SCAN single point (48 atoms, 36 k-points, spin-polarised, light settings): 23 min on 32 vCPUs (Intel Xeon).", "r²SCAN relaxation, 2 runs (spin-polarised): 9.8 min (24 atoms, 96 k-points, 7 steps) and 14 min (48 atoms, 48 k-points, 5 steps) on 16 vCPUs (Intel Xeon).", "r²SCAN single point with band energies, 3 runs (24 atoms, 288 k-points, spin-polarised): from 4.7 min (bands at 21 k-points) to 11 min (bands at 86 k-points) on 16 vCPUs (Intel Xeon), summing to 23 min.", "r²SCAN single point with density of states (24 atoms, 45 k-points, 360-point k-mesh for the density of states, spin-polarised): 2.3 min on 16 vCPUs (Intel Xeon).", "r²SCAN+SOC single point with density of states (24 atoms, 45 k-points, 360-point k-mesh for the density of states): 23 min on 16 vCPUs (Intel Xeon).", "Together these used 82 vCPU-hours."]}}